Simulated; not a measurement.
{"formula": "Rb2CaYbBi2", "space_group": "P-4m2", "property": "electric field gradients and quadrupole couplings", "method": {"name": "r²SCAN+rVV10", "program": "dft", "known_error": "In our tests on 74 crystals, 83 quadrupole couplings of various elements lay typically 10% from the measured ones, and within 25% four times in five, though small ones can be far off."}, "notes": ["The gradients are for atoms at rest. Vzz is the tensor's principal value of largest size. A coupling is the size of eQVzz/h, for the isotope's tabulated quadrupole moment Q (Stone, IAEA, INDC(NDS)-0833, 2021, and for Bi arXiv:2503.19488). The gradients are calculated with harder PAW data than usual, which can change the gradients at elements other than Bi by about a tenth.", "Spin–orbit coupling is left out, which can move the gradients at and beside Yb and Bi. In our tests it moved some heavy elements' by next to nothing, and Bi's in Bi₂Se₃ by over half.", "The remaining notes are on the crystal's structure and ground state.", "r²SCAN binds trivalent Yb too weakly, by about 0.6 eV for each Yb atom beyond its usual error, and divalent YbCl₂ by 0.4, in our tests against measurement.", "r²SCAN puts ytterbium's filled 4f states too high, so the real gap may be much wider than r²SCAN's.", "With spin–orbit coupling a gap in r²SCAN+rVV10 is usually too narrow, so it needn't be nearer the real one than the gap without."], "structure": {"cell": {"a": 5.388, "c": 8.619}, "sites": [["Rb", "2g", 0, 0.5, 0.3636], ["Ca", "1a", 0, 0, 0], ["Yb", "1b", 0.5, 0.5, 0], ["Bi", "2g", 0, 0.5, 0.799]], "relaxed_in": "r²SCAN+rVV10", "starting_structure": "a calculated one from the Open Quantum Materials Database"}, "values": {"sites": {"Rb": {"Vzz_1e21_V_per_m2": 0.17, "asymmetry": 0.67, "isotope": "87Rb", "quadrupole_coupling_size_MHz": 0.548, "highest_NQR_line_MHz": 0.294}, "Ca": {"Vzz_1e21_V_per_m2": 1.4, "asymmetry": 0.0, "isotope": "43Ca", "quadrupole_coupling_size_MHz": 1.38, "highest_NQR_line_MHz": 0.296}, "Yb": {"Vzz_1e21_V_per_m2": null}, "Bi": {"Vzz_1e21_V_per_m2": 10.2, "asymmetry": 0.03, "Vzz_axis": "along c", "isotope": "209Bi", "quadrupole_coupling_size_MHz": 104, "highest_NQR_line_MHz": 17.4}}}, "ground_state": {"method": "r²SCAN+rVV10", "program": "dft", "energy_above_hull_meV_per_atom": 1, "magnetic_order": "none"}, "notes_on_the_results": {"notes": ["In 10²¹ V/m², Vzz comes out as +7.17 (asymmetry 0.00) at Yb. That isn't given as a value, since the f shell may be partly filled, and this calculation can't be relied on for which of its orbitals are filled.", "By Löwdin's projections, Bi's p orbital along the axis of Vzz holds 1.41 electrons, and the two across it 1.45 each on average. These counts move charge from anions to cations, so they compare only between sites with like neighbours, and to about 0.03 electron. In our tests an imbalance of under 0.2 electron followed the gradient poorly.", "The remaining notes are on the crystal's structure and ground state.", "Spin–orbit coupling takes the ground state's density of states at the Fermi level from 0.00 to 2.65 per eV per atom."]}, "run_times": {"this_property": ["r²SCAN+rVV10 single point with electric field gradients (6 atoms, 150 k-points, 800 eV cutoff): 72 s on 4 vCPUs (AMD EPYC).", "r²SCAN+rVV10 single point (6 atoms, 150 k-points): 19 s on 4 vCPUs (AMD EPYC).", "Together these used 6.1 vCPU-minutes."]}}